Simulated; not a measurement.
{"formula": "ZnGa2O4", "space_group": "Fd-3m", "property": "the elastic constants, and the bulk, shear and Young's moduli", "method": {"name": "small strains, starting from the crystal as relaxed in r²SCAN+rVV10", "program": "our DFT code", "run_in": "r²SCAN+rVV10", "as_run": ["Our DFT code strained the relaxed crystal, in r²SCAN+rVV10."], "in_general": "The cell is strained slightly along each independent direction, its atoms are relaxed, and the elastic constants are read from the stresses, in the ground state's own method and magnetic order. The moduli are Hill's means for a dense polycrystal at 0 K. They say how a perfect crystal gives at first, and nothing of when it yields or breaks. Our DFT code, VASP or ABINIT gives the forces and stresses, and our own scripts fit the constants to them. Outside our DFT code they also relax the atoms, and they correct VASP's stress for its cutoff."}, "notes": ["Our DFT code strained the relaxed crystal, in r²SCAN+rVV10."], "values": {"bulk_modulus_in_GPa": 202, "shear_modulus_in_GPa": 87, "Young's_modulus_in_GPa": 229}, "structure": {"origin_choice": 2, "cell": {"a": 8.307}, "sites": [["Zn", "8a", 0.125, 0.125, 0.125], ["Ga", "16d", 0.5, 0.5, 0.5], ["O", "32e", 0.2615, 0.2615, 0.2615]], "relaxed_in": "r²SCAN+rVV10", "starting_structure": "a calculated one from the Materials Project"}, "notes_on_the_results": {"notes": ["Elastic constants in GPa (atoms relaxed under strains of about 1%): C₁₁ = 275, C₁₂ = 166, C₄₄ = 119.", "A polycrystal, by Hill's mean: bulk modulus 202 GPa, shear modulus 87.1 GPa, Young's modulus 229 GPa, Poisson's ratio 0.31."]}, "run_times": {"this_calculation": ["Our DFT code, r²SCAN+rVV10 relaxation in a fixed cell for the elastic constants, 2 runs (14 atoms, 5×5×5 k-mesh): 15 s (5 steps) and 16 s (4 steps) on 16 vCPUs (Intel Xeon).", "Our DFT code, r²SCAN+rVV10 relaxation in a fixed cell for the elastic constants (14 atoms, 5×5×5 k-mesh, 1 step): 7 s on 4 vCPUs (Intel Xeon).", "Together these used 8.7 vCPU-minutes."]}}